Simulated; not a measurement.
{"formula": "ZrCu3Zn9", "space_group": "C2/m", "property": "electric field gradients and quadrupole couplings", "method": {"name": "r²SCAN", "program": "dft", "known_error": "In our tests on 74 crystals, 83 quadrupole couplings of various elements lay typically 10% from the measured ones, and within 25% four times in five, though small ones can be far off."}, "notes": ["The gradients are for atoms at rest. Vzz is the tensor's principal value of largest size. A coupling is the size of eQVzz/h, for the isotope's tabulated quadrupole moment Q (Stone, IAEA, INDC(NDS)-0833, 2021). A site's number counts its element's sites in the structure's order."], "caution": "Some of these results are doubtful; see the notes after them.", "structure": {"cell": {"a": 4.887, "b": 12.143, "c": 6.554, "beta": 111.79}, "sites": [["Zr", "2a", 0, 0, 0], ["Cu", "2d", 0, 0.5, 0.5], ["Cu", "4e", 0.25, 0.25, 0], ["Zn", "2c", 0, 0, 0.5], ["Zn", "8j", 0.103, 0.392, 0.2121], ["Zn", "8j", 0.177, 0.1754, 0.3433]], "relaxed_in": "r²SCAN", "starting_structure": "a guess, made by putting other elements into another crystal's structure, and relaxing or resizing it with learned potentials"}, "values": {"sites": {"Zr": {"Vzz_1e21_V_per_m2": 2.7, "asymmetry": 0.6, "isotope": "91Zr", "quadrupole_coupling_size_MHz": 11.5, "highest_NQR_line_MHz": 3.25}, "Cu1": {"Vzz_1e21_V_per_m2": -1.03, "asymmetry": 0.53, "Vzz_axis": "at 82° to its shortest bond (to Zn)", "isotope": "63Cu", "quadrupole_coupling_size_MHz": 5.46, "highest_NQR_line_MHz": 2.85}, "Cu2": {"Vzz_1e21_V_per_m2": -1.7, "asymmetry": 0.87, "Vzz_axis": "along a (towards a neighbouring Cu)", "isotope": "63Cu", "quadrupole_coupling_size_MHz": 9.03, "highest_NQR_line_MHz": 5.05}, "Zn1": {"Vzz_1e21_V_per_m2": 2.95, "asymmetry": 0.9, "isotope": "67Zn", "quadrupole_coupling_size_MHz": 8.7, "highest_NQR_line_MHz": 2.34}, "Zn2": {"Vzz_1e21_V_per_m2": 3.23, "asymmetry": 0.71, "isotope": "67Zn", "quadrupole_coupling_size_MHz": 9.52, "highest_NQR_line_MHz": 2.64}, "Zn3": {"Vzz_1e21_V_per_m2": 2.8, "asymmetry": 0.14, "isotope": "67Zn", "quadrupole_coupling_size_MHz": 8.27, "highest_NQR_line_MHz": 2.47}}}, "ground_state": {"method": "r²SCAN", "program": "dft", "energy_above_hull_meV_per_atom": 0, "magnetic_order": "none"}, "notes_on_the_results": {"notes": ["At Cu1, a coarser mesh of k-points changes the gradient by 14%.", "At Cu2, a coarser mesh of k-points changes the gradient by 5%.", "By Löwdin's projections, Cu1's d orbitals hold 9.80 electrons, and dxy + dx²−y² − (dxz + dyz)/2 − dz² is 0.00, with z along the axis of Vzz; Cu2's d orbitals hold 9.80 electrons, and dxy + dx²−y² − (dxz + dyz)/2 − dz² is +0.01, with z along the axis of Vzz. These counts move charge from anions to cations, so they compare only between sites with like neighbours, and to about 0.03 electron. A positive imbalance makes Vzz more positive, but uneven p orbitals, which aren't counted, often outweigh it.", "At Zr, Zn1, Zn2 and Zn3, a coarser mesh of k-points may change the gradient by up to a quarter, or by 0.04 × 10²¹ V/m² where it is small.", "Where the asymmetry is near 1, Vzz's sign and axis say little."]}, "run_times": {"this_property": ["r²SCAN single point with electric field gradients, 2 runs (13 atoms): 22 s (560 k-points) and 43 s (1,120 k-points) on 16 vCPUs (AMD EPYC).", "r²SCAN single point (13 atoms, 560 k-points): 31 s on 16 vCPUs (AMD EPYC).", "Together these used 26 vCPU-minutes."]}}